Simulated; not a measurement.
{"formula": "Ca8PdIn2", "space_group": "C2/m", "property": "optical response and colour of a metal", "method": {"name": "r²SCAN", "program": "dft", "known_error": "In our tests on 21 metals, its reflectance near 633 nm missed the measured one by 4 percentage points in the median, but by 19 to 28 in copper, TiN and AuAl₂, and in an earlier test by 38 in VN."}, "notes": ["The spectrum is that of independent particles, without local fields or spin–orbit coupling. The free electrons' damping isn't calculated, but taken as 0.1 eV. The transitions between bands are smeared by 0.1 eV, and their lifetimes, which would smooth peaks and dips, are left out.", "A reflectance is a flat surface's at normal incidence, and the colour is that of its mirror reflection in daylight. They and ε are means over polarisations. The film is free-standing and has that mean ε, and the sunlight is AM1.5G. The sphere is far smaller than the wavelength, and a value for a range is a mean over photon energy.", "The lowest plasmon is taken as the first energy at which ε₁ rises through zero with an ε₂ under 2, or under 5 if that zero is sharp. The strongest peak of energy loss can lie far higher. Over 8 eV ε₁ often grazes zero, so the plasmon can be many eV wide, and another zero could have counted. Its energy hasn't been tested against measurement."], "structure": {"cell": {"a": 18.701, "b": 5.446, "c": 7.278, "beta": 108.46}, "sites": [["Ca", "4i", 0.0962, 0, 0.4268], ["Ca", "4i", 0.1521, 0, 0.9518], ["Ca", "4i", 0.2936, 0, 0.7104], ["Ca", "4i", 0.4782, 0, 0.2117], ["Pd", "2a", 0, 0, 0], ["In", "4i", 0.3188, 0, 0.2929]], "relaxed_in": "r²SCAN", "starting_structure": "a calculated one from the Alexandria database"}, "values": {"unscreened_plasma_energy_of_free_electrons_eV": 2.09, "least_unscreened_plasma_energy_over_polarisations_eV": 1.86, "polarisation_of_plasmon_and_onset": "in the direction in which the crystal conducts best", "lowest_plasmon_eV": 10.17, "interband_onset_eV": null, "reflectance_percent": {"450 nm": 51, "550 nm": 55, "633 nm": 59, "650 nm": 60}, "permittivity_at_633_nm": {"ε1": -6.5, "ε2": 11}, "interband_ε2": {"0.5 eV": 45, "0.75 eV": 36, "1 eV": 35, "1.25 eV": 25, "1.5 eV": 19, "2 eV": 11, "3 eV": 5.4, "5 eV": 3.6}, "plasmonic_quality_−ε1/ε2_at_633_nm": 0.58, "colour_CIELAB": {"L*": 79, "a*": 0, "b*": 4, "C*": 4}, "sunlight_absorbed_by_an_opaque_piece_percent": 42, "daylight_through_a_10_nm_film_percent": 40, "width_of_hyperbolic_range_eV": 0.0, "absorption_of_a_small_sphere_in_water_um2_per_um3": {"400 to 700 nm": 34, "700 to 1350 nm": 6.4}, "mean_interband_ε2_from_800_to_2500_nm": 31}, "ground_state": {"method": "r²SCAN", "program": "dft", "energy_above_hull_meV_per_atom": 46, "magnetic_order": "none"}, "notes_on_the_results": {"notes": ["The free electrons' plasma energy is 2.09 eV (2.3 at 34° from a, 2.1 along b and 1.9 at 52° from c). The plasmon is given for light polarised in the direction in which the crystal conducts best. That polarisation's ε₁ first rises through zero at 0.42 eV, but with an ε₂ of 61 that is too damped to count as a plasmon. The lowest zero that is sharp, or has little loss, is the plasmon at 10.17 eV.", "Up to 8 eV, the mean ε₂ of the transitions between bands has a local peak of 4.3 at 5.5 eV. For light polarised in the direction in which the crystal conducts best, the ε₂ of the transitions between bands is already over 1 at 0.3 eV, the lowest energy that is looked at, so no onset is given. A clear window, in which it stays under 1 just above the plasmon, is looked for only where the plasmon lies under 5 eV.", "At 633 nm, depending on the polarisation, the reflectance runs from 56 to 64%, a contrast of 8 points.", "The absorption of a small sphere of it in water has no strong, clear peak between 0.5 and 5 eV, but rises to 77 μm² per μm³ by 5 eV. The sphere's plasmon needs ε₁ near −3.5 and a small ε₂.", "From 4.60 eV to 5.57 eV, ε₁ is negative for one polarisation and positive for another, and that is the widest of several such stretches. But to count as hyperbolic it has to be larger in size than ε₂ in both, and no such range is 0.05 eV wide. Within that stretch it comes nearest at 5.04 eV, where ε is −0.45 + 4.1i along b and 0.35 + 3.5i at 5° from a."]}, "run_times": {"this_property": ["r²SCAN single point with independent-particle optics (11 atoms, 200 k-points, 100-point k-mesh for the optics, 202 bands, k·p interpolation between the k-points): 58 s on 16 vCPUs (AMD EPYC)."]}}